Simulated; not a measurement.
{"formula": "Cs2ScGaS4", "space_group": "Fddd", "property": "orbital make-up of the electronic states", "method": {"name": "r²SCAN+rVV10, with Löwdin's projections of the states", "program": "our DFT code", "known_error": "In our tests on 61 crystals, our DFT code and VASP agreed within 0.05 eV on a centre and 1 point on a share nine times in ten, but another choice of orbitals often changes a share by 10 to 60% of itself, and typically moves a centre by 0.1 eV, or by 0.3 for an early metal's d and 0.7 for a metal's p."}, "notes": ["Our DFT code projects the states on free atoms' orbitals, made orthogonal by Löwdin's method, and our own script averages over energy, so counts and shares are approximate.", "A shell's centre is the mean energy of the middle 80% of its filled states, over all its element's atoms, and its marks are the means around their 10% and 90% points. Its count includes its share of the bonds, so a formally empty shell has one too.", "Energies are from the valence-band top, and states are counted down to −17 eV. A shell may have gaps between its marks, so its centre is a mean and needn't be a level. Weight in a distant band can pull a mark far out, and the centre too.", "The shares of the highest filled and the lowest empty state are means over any states that are degenerate with them. Those within 0.3 eV can differ, since a flatter band nearby can outweigh that state.", "The rest of the states lies in shells that aren't named, such as most elements' outer s, or in no orbital, as between the atoms. At the lowest empty state it is so large that the named shells are a poor description. Most metals' empty p shells aren't projected on, so their neighbours' counts and shares take in part of that weight.", "The empty d shell of Cs isn't projected on, so the other atoms' shares take in part of that weight.", "The d shell of Sc is wide enough to take in part of the neighbours' states, so its weight in the filled states can be too high.", "These states are calculated without spin–orbit coupling, which would split Cs 5p.", "The remaining notes are on the crystal's structure and ground state.", "The gap in r²SCAN+rVV10 is typically 20 to 30% too narrow, by our tests."], "values": {"filled_shells": {"Cs 5p": {"electrons_per_atom": 6.0, "centre_eV": -7.55, "lower_mark_eV": -7.8, "upper_mark_eV": -7.4}, "Sc 3d": {"electrons_per_atom": 1.7, "centre_eV": null, "lower_mark_eV": null, "upper_mark_eV": -0.8}, "Ga 4s": {"electrons_per_atom": 0.9, "centre_eV": -7.24, "lower_mark_eV": -12.3, "upper_mark_eV": -4.9}, "Ga 4p": {"electrons_per_atom": 1.8, "centre_eV": null, "lower_mark_eV": null, "upper_mark_eV": -2.1}, "S 3p": {"electrons_per_atom": 4.8, "centre_eV": -1.36, "lower_mark_eV": -3.2, "upper_mark_eV": -0.4}}, "shares_within_0.3_eV_of_the_valence_band_top_percent": {"S 3p": 97, "Sc 3d": 1, "the rest": 2}, "shares_within_0.3_eV_of_the_conduction_band_bottom_percent": {"Sc 3d": 53, "S 3p": 8, "Ga 4s": 6, "Ga 4p": 6, "the rest": 26}, "shares_of_the_highest_filled_state_percent": {"S 3p": 98, "the rest": 2}, "shares_of_the_lowest_empty_state_percent": {"Sc 3d": 37, "Ga 4s": 12, "S 3p": 1, "the rest": 49}}, "structure": {"origin_choice": 2, "cell": {"a": 5.927, "b": 13.844, "c": 24.885}, "sites": [["Cs", "16g", 0.125, 0.125, 0.3018], ["Sc", "8a", 0.125, 0.125, 0.125], ["Ga", "8b", 0.125, 0.125, 0.625], ["S", "32h", 0.1087, 0.2802, 0.8237]], "relaxed_in": "r²SCAN+rVV10", "starting_structure": "a calculated one from the Alexandria database"}, "ground_state": {"method": "r²SCAN+rVV10", "program": "our DFT code", "energy_above_hull_meV_per_atom": 86, "magnetic_order": "none"}, "notes_on_the_results": {"notes": ["Part of Sc 3d lies far down, among the s bands, which pull its lower mark down to −8.7 eV, and can pull its centre too, which comes out at −1.83 eV, so neither is given as a value.", "Part of Ga 4p lies far down, among the s bands, which pull its lower mark down to −11.3 eV, and can pull its centre too, which comes out at −5.50 eV, so neither is given as a value.", "The highest energy at which Cs 5p holds most of the states is −7.36 eV, and the next band begins 2.15 eV above that."]}, "run_times": {"this_property": ["Our DFT code, r²SCAN+rVV10 single point with density of states (16 atoms, 5×5×5 k-mesh, 11×11×11 k-mesh for the density of states): 35 s on 16 vCPUs (AMD EPYC)."]}}